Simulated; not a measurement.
{"material": "amorphous Fe₅₅Co₂₄B₁₆Ta₅", "nominal_atomic_percent": {"B": 16.0, "Co": 24.0, "Fe": 55.0, "Ta": 5.0}, "how_its_cells_were_made": "The learned potential PET-OMat-S 1.0 cooled 4 melts of about 100 atoms (starting temperature 2600 to 2900 K) at 71 to 81 K/ps, with its pressure corrected to DFT's, to 45% of their starting temperature, and then to 300 K in a few ps. VASP, in r²SCAN at one k-point, with collinear spin from a ferromagnetic start, then relaxed each glass's atoms and volume at 0 K. So fast a quench leaves more disorder than a real glass has, and the composition may really crystallise or unmix.", "cell": "Number 1 of 4. One cell's values scatter about the glass's.", "atoms_in_the_cell": {"B": 16, "Co": 23, "Fe": 54, "Ta": 5}, "structure": {"method": "A learned potential's quench, relaxed in r²SCAN by VASP.", "cubic_cell_side_angstrom": 10.242, "positions_angstrom": {"B": [[5.42, 9.43, 9.0], [4.2, 1.25, 3.17], [9.14, 10.04, 4.69], [8.6, 8.8, 7.89], [9.34, 9.53, 0.45], [3.73, 4.61, 0.93], [3.13, 2.5, 7.12], [5.02, 8.04, 5.32], [0.63, 3.32, 0.29], [9.1, 3.42, 0.15], [10.06, 4.27, 1.56], [5.74, 8.53, 3.8], [4.85, 3.89, 3.77], [2.29, 6.77, 2.05], [8.23, 1.88, 7.76], [4.16, 3.55, 8.14]], "Co": [[0.78, 9.39, 5.12], [5.56, 2.08, 4.33], [1.13, 2.57, 6.68], [9.0, 5.67, 5.02], [4.05, 6.6, 1.08], [5.8, 5.03, 8.44], [1.66, 7.91, 3.67], [9.56, 5.38, 10.01], [2.16, 1.79, 0.51], [1.07, 9.59, 0.06], [1.05, 6.07, 8.61], [7.11, 4.03, 0.37], [4.02, 7.5, 3.32], [10.08, 1.38, 0.52], [6.41, 9.87, 5.43], [9.6, 7.87, 9.54], [7.0, 2.13, 6.11], [3.16, 5.05, 2.92], [0.4, 7.48, 1.53], [5.9, 0.22, 2.92], [9.28, 0.17, 8.85], [2.89, 5.93, 5.08], [6.75, 0.31, 7.84]], "Fe": [[3.71, 2.95, 2.15], [10.0, 2.63, 8.6], [7.12, 5.04, 6.41], [4.06, 1.27, 8.65], [4.87, 6.47, 6.72], [2.85, 8.23, 5.67], [7.04, 7.18, 5.11], [6.15, 2.69, 8.19], [7.69, 9.1, 3.47], [5.21, 5.81, 4.39], [4.04, 9.84, 4.38], [2.63, 8.89, 1.76], [3.32, 9.42, 9.44], [6.65, 6.84, 2.71], [7.42, 9.04, 9.65], [4.93, 7.4, 9.16], [3.6, 5.38, 9.23], [10.23, 4.69, 7.21], [2.6, 4.68, 6.98], [6.67, 7.95, 7.45], [4.77, 1.3, 6.38], [7.97, 1.43, 3.99], [2.87, 7.18, 7.73], [9.64, 0.72, 6.58], [0.33, 1.61, 4.53], [1.21, 2.93, 2.51], [4.91, 3.87, 6.08], [3.97, 0.64, 1.27], [4.51, 9.2, 7.11], [8.48, 5.46, 2.16], [8.86, 8.43, 5.93], [8.77, 6.61, 7.63], [8.63, 2.57, 1.97], [9.47, 3.74, 3.69], [0.74, 5.69, 3.11], [0.75, 6.7, 5.86], [8.33, 8.04, 1.49], [1.51, 0.94, 8.53], [2.11, 7.41, 10.09], [9.5, 7.62, 3.75], [6.19, 2.41, 2.02], [2.17, 3.36, 9.0], [8.13, 4.07, 8.44], [7.04, 4.07, 4.06], [7.81, 1.86, 9.82], [2.39, 0.46, 6.3], [1.04, 4.26, 4.99], [7.78, 0.29, 1.46], [2.22, 0.73, 3.1], [9.0, 3.13, 5.98], [5.55, 4.87, 1.96], [4.79, 3.13, 10.19], [5.84, 0.79, 10.23], [1.74, 5.06, 0.79]], "Ta": [[10.16, 10.02, 2.57], [5.53, 8.67, 1.27], [7.13, 6.43, 10.09], [3.0, 2.67, 4.73], [0.82, 8.75, 7.69]]}}, "density": {"method": "The volume that VASP's r²SCAN gave after the learned potential's quench.", "known_error": "Against 31 measured amorphous metals it was 3% high on average, and its root-mean-square error in a change was 9%.", "g_per_cm3": 8.42}}